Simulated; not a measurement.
{"material": "amorphous SiO₂/largely crystalline HfO₂ with an oxide layer of Sm, at 3.6×10¹⁴ cations/cm²", "family": "thinner and thicker dipole layers between amorphous silica and largely crystalline hafnia", "design": {"dopant": "Sm", "codopant": null, "share": 50, "cations": 4}, "added_cations_1e14_per_cm2": {"Sm": 3.63}, "method": "Learned potentials made this structure. NEP89 quenched the two films, and PET-MAD relaxed them, and then, with every mass set to 25 u, melted the middle of the stack at 5000 K, held it at 3200 K for 4.5 ps, cooled it to 1400 K in 9 ps and then to 100 K, and relaxed it. r²SCAN in our DFT code at 500 eV (PAW, Γ point, dipole correction) then relaxed it for up to 12 steps, towards 0.12 eV/Å. Atoms tagged 0 stayed where the potentials put them, and those tagged 2 moved as one body. The undoped stacks' and crystalline oxides' values were calculated beforehand in our DFT code, with the same PAW files. A threshold shift is the vacuum step of a blank, which is the same stack with a layer of HfO₂, less this stack's. The learned potential is poor for open 4f shells, so it melted Y in place of Sm, and only the DFT relaxation tells the two apart. There Sm is trivalent, with its 4f electrons held in the core, so their levels are left out of the gap. The blank's layer has as many cations as this one. What HSE06 adds to the blank is taken from a blank with eight. No cell was tested for whether bonds still join the silica to the hafnia.", "check_against_measurements": "At this dose the method failed its check. With La, Al and Y, mean shifts from the blank were 0.165 V off, where predicting no shift gives 0.166, though the three came out in the measured order. From the stack with no layer, which wasn't the check's zero, they were 0.05 V off. The measured values were interpolated or scaled from other doses, and the other elements and quantities are unchecked at this one. No measured shift was compared for Sm.", "limits": "There is no silicon channel, gate metal or fixed charge, and the layer was put at the interface by hand. The potentials have no explicit long-range electrostatics. PET-MAD's energies favour large dipoles more than r²SCAN's do, so it probably exaggerates differences between layers. The slab's free faces can set its gap. The melt's height is fixed by an assumed volume for each oxide, which the added thickness mostly repeats.", "note": "This is one small glass. Its step scatters from glass to glass by 0.6 to 1.2 V, depending on the layer, so only the mean of many is a prediction. A state's shares are as our DFT code divides it among the atoms, and another division would give other shares.", "caution": "Some of these results are doubtful; see the notes after them.", "zero_of_the_shifts": "The blank only adds HfO₂ to HfO₂, which should shift nothing, yet its vacuum step lies 0.21 ± 0.05 V from that of the stack with no layer, for an unknown cause. So the zero of these shifts is unsure by about that much, and those from the blank were mostly more negative than the measured ones.", "threshold_shift_of_all_cells_V": {"mean": -0.344, "standard_error": 0.074, "cells": 128, "mean_from_the_stack_with_no_layer": -0.13}, "r2SCAN": {"vacuum_step_hafnia_less_silica_eV": -2.879, "slab_gap_eV": 3.031, "highest_filled_state_shares": {"Si": 0.04, "O": 0.95, "Hf": 0.0, "Sm": 0.02}, "lowest_empty_state_shares": {"Si": 0.0, "O": 0.5, "Hf": 0.48, "Sm": 0.01}, "threshold_shift_V": 0.664, "largest_force_left_eV_per_angstrom": 0.211, "dopants": {"Sm": {"effective_coordination_number": 4.83, "oxygen_bond_angstrom": 2.3, "share_of_its_oxygens_on_Si": 0.61, "share_of_its_oxygens_on_Hf": 0.5}}, "Si_O_Si_bridges": 41, "oxygens_on_one_Si": 14, "O_O_bonds": 0}, "structure_from_the_learned_potentials": {"cell_angstrom": [10.5, 10.5, 28.0], "elements": "Si O Si Si Si O O Si O O Si O O O O O Si O Si O O O O Si O Si Si O O O O Si O O O Si Si Si O O O Si Si Si Si O Si O O O O O O Si O O Si O O O O O O O O O Si O O Si O O Hf Hf O O O O Hf O Hf O O O O O O O Hf O O O O Hf Hf O O O Hf Hf O O Hf Hf O O O Hf O O O O O O O Hf Hf O Hf O O O O O O O O Hf O Hf O Hf Hf O O Hf O Hf O Hf O Hf Hf O O Sm O O Sm Sm O O O Sm", "tags": "0001010000011000011101010110001101000011101101101010110000110100111010112122212111221112112122221221222122112211222122111122111212112112212211111111111111", "positions_angstrom": [[4.517, 4.554, 6.198], [3.075, 4.313, 6.891], [4.161, 9.939, 6.215], [5.267, 0.03, 11.394], [8.043, 7.101, 6.281], [4.482, 0.748, 10.17], [4.951, 3.144, 5.542], [3.866, 0.668, 8.696], [1.1, 3.578, 8.558], [8.564, 9.489, 8.647], [5.426, 1.963, 6.559], [8.748, 9.668, 11.364], [2.413, 4.954, 13.196], [9.339, 2.092, 8.286], [1.422, 2.11, 6.451], [8.844, 5.83, 5.684], [1.598, 0.598, 7.031], [5.539, 9.003, 10.896], [3.442, 3.674, 12.876], [9.031, 7.279, 10.321], [9.036, 8.365, 6.343], [8.218, 6.925, 14.631], [6.899, 2.22, 7.124], [6.702, 6.92, 15.15], [2.257, 0.732, 8.51], [4.671, 7.648, 10.615], [9.285, 8.824, 10.052], [7.51, 6.721, 7.778], [4.508, 1.939, 7.912], [8.569, 0.456, 6.389], [0.459, 8.976, 9.97], [1.751, 8.938, 10.937], [5.689, 4.797, 7.305], [2.847, 8.42, 14.562], [2.621, 10.382, 5.996], [6.006, 6.187, 8.077], [9.541, 4.578, 6.4], [8.461, 1.982, 6.905], [3.893, 3.276, 14.373], [5.452, 6.558, 9.62], [1.951, 10.466, 11.482], [9.264, 9.726, 7.179], [5.597, 5.658, 12.588], [1.4, 8.204, 13.895], [1.624, 3.633, 7.005], [2.778, 2.442, 12.092], [8.135, 0.212, 12.437], [5.227, 0.574, 5.744], [10.172, 4.652, 13.165], [0.638, 4.596, 6.141], [4.738, 4.325, 12.201], [5.017, 7.252, 7.356], [4.666, 6.878, 12.05], [2.704, 0.869, 12.591], [9.304, 4.631, 8.033], [4.519, 5.859, 5.207], [5.155, 7.275, 5.73], [0.322, 10.137, 7.224], [1.311, 4.487, 15.426], [2.0, 0.905, 14.079], [6.736, 7.377, 5.346], [0.796, 6.701, 14.319], [4.384, 8.617, 5.309], [4.37, 9.854, 7.855], [3.119, 8.21, 10.329], [9.676, 3.706, 10.429], [0.94, 5.082, 13.936], [8.979, 3.137, 5.883], [4.925, 0.095, 15.365], [10.008, 3.449, 8.918], [1.704, 5.261, 18.274], [5.621, 5.921, 14.298], [3.695, 2.833, 21.273], [0.577, 4.013, 17.291], [8.938, 1.422, 20.787], [3.697, 1.46, 22.747], [1.948, 3.951, 20.971], [10.332, 0.171, 18.548], [0.196, 2.836, 21.268], [3.742, 3.743, 16.936], [5.472, 0.288, 18.871], [1.149, 7.752, 16.776], [5.444, 1.422, 20.787], [3.693, 6.72, 22.718], [4.23, 0.259, 12.645], [8.624, 8.774, 16.726], [7.303, 2.964, 19.054], [1.95, 9.207, 20.959], [5.51, 7.133, 18.468], [9.271, 1.27, 12.876], [7.196, 4.281, 22.791], [5.531, 9.195, 17.629], [3.692, 4.278, 22.793], [0.199, 8.091, 21.239], [5.444, 5.429, 22.357], [8.944, 3.948, 20.976], [5.962, 5.188, 18.672], [3.702, 9.517, 22.777], [8.949, 0.166, 22.365], [7.747, 4.802, 17.551], [5.444, 3.948, 20.981], [0.198, 4.281, 22.786], [7.198, 8.087, 21.243], [5.252, 3.348, 18.104], [0.195, 6.72, 22.711], [5.441, 6.676, 20.765], [8.477, 0.902, 16.428], [9.84, 7.403, 15.839], [5.453, 9.205, 20.962], [1.948, 6.68, 20.761], [9.172, 3.334, 17.184], [1.43, 2.102, 16.881], [7.193, 1.463, 22.748], [0.2, 9.518, 22.777], [0.198, 1.462, 22.738], [8.857, 1.72, 18.377], [3.7, 8.088, 21.241], [7.193, 6.721, 22.72], [6.904, 10.182, 15.769], [2.958, 10.365, 17.42], [4.032, 6.994, 16.867], [5.961, 8.363, 15.193], [8.94, 6.677, 20.762], [7.202, 9.518, 22.782], [0.121, 8.023, 19.164], [6.498, 3.808, 16.536], [7.494, 0.132, 18.902], [1.947, 5.429, 22.35], [9.598, 5.754, 16.982], [7.193, 2.834, 21.274], [0.276, 2.685, 19.075], [3.96, 8.971, 16.137], [8.945, 5.428, 22.352], [3.692, 7.918, 19.171], [7.276, 7.934, 19.151], [5.451, 0.166, 22.366], [1.952, 1.424, 20.785], [1.732, 1.114, 18.616], [8.948, 9.206, 20.96], [1.951, 0.166, 22.363], [6.779, 6.505, 16.741], [8.944, 9.07, 18.668], [1.866, 7.171, 18.496], [3.735, 2.083, 19.093], [0.176, 9.076, 14.543], [10.089, 0.694, 14.703], [1.401, 8.097, 12.295], [7.068, 5.519, 12.108], [3.433, 1.717, 15.782], [9.048, 5.447, 11.436], [6.685, 0.683, 11.834], [5.624, 1.443, 17.362], [7.806, 10.146, 14.014], [3.632, 5.264, 15.502]]}, "structure_after_r2SCAN": {"cell_angstrom": [10.5, 10.5, 28.0], "elements": "Si O Si Si Si O O Si O O Si O O O O O Si O Si O O O O Si O Si Si O O O O Si O O O Si Si Si O O O Si Si Si Si O Si O O O O O O Si O O Si O O O O O O O O O Si O O Si O O Hf Hf O O O O Hf O Hf O O O O O O O Hf O O O O Hf Hf O O O Hf Hf O O Hf Hf O O O Hf O O O O O O O Hf Hf O Hf O O O O O O O O Hf O Hf O Hf Hf O O Hf O Hf O Hf O Hf Hf O O Sm O O Sm Sm O O O Sm", "tags": "0001010000011000011101010110001101000011101101101010110000110100111010112122212111221112112122221221222122112211222122111122111212112112212211111111111111", "positions_angstrom": [[4.517, 4.554, 6.198], [3.075, 4.313, 6.891], [4.161, 9.939, 6.215], [5.095, -0.277, 11.377], [8.043, 7.101, 6.281], [4.461, 0.605, 10.183], [4.951, 3.144, 5.542], [3.866, 0.668, 8.696], [1.1, 3.578, 8.558], [8.564, 9.489, 8.647], [5.426, 1.963, 6.559], [8.851, 9.59, 11.253], [1.931, 4.184, 12.861], [9.339, 2.092, 8.286], [1.422, 2.11, 6.451], [8.844, 5.83, 5.684], [1.598, 0.598, 7.031], [5.203, 8.673, 10.933], [3.038, 3.02, 12.478], [8.588, 7.176, 10.377], [9.036, 8.365, 6.343], [7.934, 6.069, 14.202], [6.899, 2.22, 7.124], [6.428, 6.0, 14.778], [2.257, 0.732, 8.51], [4.478, 7.269, 10.558], [9.131, 8.606, 9.964], [7.51, 6.721, 7.778], [4.508, 1.939, 7.912], [8.569, 0.456, 6.389], [0.282, 8.412, 9.745], [1.552, 8.288, 10.714], [5.689, 4.797, 7.305], [2.576, 7.534, 14.34], [2.621, 10.382, 5.996], [6.006, 6.187, 8.077], [9.541, 4.578, 6.4], [8.461, 1.982, 6.905], [3.603, 2.576, 13.931], [5.42, 6.354, 9.59], [1.843, 9.784, 11.251], [9.264, 9.726, 7.179], [5.232, 4.978, 12.207], [1.124, 7.405, 13.656], [1.624, 3.633, 7.005], [2.321, 1.792, 11.746], [8.005, -0.192, 12.412], [5.227, 0.574, 5.744], [9.614, 3.866, 13.211], [0.638, 4.596, 6.141], [4.237, 3.776, 11.745], [5.017, 7.252, 7.356], [4.432, 6.359, 11.913], [2.416, 0.277, 12.349], [9.304, 4.631, 8.033], [4.519, 5.859, 5.207], [5.155, 7.275, 5.73], [0.322, 10.137, 7.224], [1.011, 3.628, 15.157], [1.713, 0.2, 13.818], [6.736, 7.377, 5.346], [0.473, 5.891, 13.986], [4.384, 8.617, 5.309], [4.37, 9.854, 7.855], [2.924, 7.614, 10.129], [9.727, 3.707, 10.442], [0.524, 4.226, 13.699], [8.979, 3.137, 5.883], [4.79, -0.798, 15.151], [10.008, 3.449, 8.918], [1.376, 4.3, 18.007], [5.341, 5.049, 13.927], [3.351, 1.804, 21.012], [0.225, 3.113, 16.98], [8.594, 0.393, 20.526], [3.353, 0.432, 22.486], [1.604, 2.922, 20.71], [10.046, -0.801, 18.287], [-0.148, 1.807, 21.007], [3.478, 2.902, 16.629], [5.289, -0.755, 18.675], [0.823, 6.715, 16.512], [5.099, 0.393, 20.526], [3.349, 5.692, 22.457], [4.004, -0.075, 12.592], [8.319, 7.788, 16.449], [6.934, 1.915, 18.836], [1.606, 8.179, 20.698], [5.21, 6.173, 18.175], [8.959, 0.878, 13.138], [6.851, 3.252, 22.53], [5.245, 8.22, 17.403], [3.348, 3.25, 22.532], [-0.146, 7.062, 20.978], [5.099, 4.4, 22.096], [8.6, 2.919, 20.715], [5.728, 4.236, 18.374], [3.357, 8.488, 22.516], [8.604, -0.863, 22.104], [7.385, 3.798, 17.153], [5.099, 2.92, 20.72], [-0.147, 3.252, 22.525], [6.854, 7.058, 20.982], [4.866, 2.418, 17.926], [-0.15, 5.692, 22.45], [5.097, 5.647, 20.504], [8.137, -0.074, 16.344], [9.547, 6.458, 15.53], [5.108, 8.177, 20.701], [1.603, 5.652, 20.5], [8.853, 2.354, 16.95], [1.07, 1.19, 16.531], [6.848, 0.434, 22.487], [-0.145, 8.49, 22.516], [-0.147, 0.433, 22.477], [8.554, 0.775, 18.198], [3.355, 7.059, 20.98], [6.848, 5.692, 22.458], [6.749, 9.198, 15.449], [2.634, 9.456, 17.11], [3.787, 6.157, 16.6], [5.716, 7.448, 14.903], [8.595, 5.648, 20.5], [6.858, 8.489, 22.521], [-0.222, 7.014, 18.904], [6.139, 2.718, 16.275], [7.23, -0.871, 18.712], [1.603, 4.4, 22.088], [9.279, 4.775, 16.606], [6.848, 1.806, 21.013], [-0.042, 1.727, 18.814], [3.735, 8.122, 15.88], [8.601, 4.4, 22.091], [3.377, 6.894, 18.92], [6.968, 6.958, 18.88], [5.106, -0.862, 22.105], [1.607, 0.396, 20.524], [1.439, 0.228, 18.303], [8.604, 8.177, 20.699], [1.607, -0.862, 22.102], [6.494, 5.503, 16.34], [8.655, 8.109, 18.391], [1.534, 6.197, 18.25], [3.24, 1.354, 18.874], [-0.062, 8.251, 14.383], [10.0, -0.015, 14.756], [1.124, 7.434, 12.054], [6.659, 4.757, 11.636], [3.308, 0.922, 15.398], [8.718, 5.266, 11.544], [6.535, 0.262, 11.866], [5.152, 0.511, 17.278], [7.663, 9.336, 13.758], [3.266, 4.502, 15.172]]}, "notes_on_the_results": {"known_limit": "Where our DFT code holds a lanthanide's 4f shell in the core, it uses pslibrary's PAW files with an added f projector. That projector was set by agreement with VASP, so a repeat in VASP isn't wholly independent. "}, "run_times": ["melt and quench of 2 cells with the learned potential PET-MAD, 64 runs (154 atoms): 2,962 to 6,970 s each on 4 vCPUs (AMD EPYC).", "r²SCAN relaxation in our DFT code, 128 runs (154 atoms): 125 to 928 s each on 16 vCPUs (AMD EPYC, Intel Xeon).", "HSE06 single point in our DFT code, 4 runs (154 atoms): 391 to 704 s each on 16 vCPUs (AMD EPYC, Intel Xeon)."]}